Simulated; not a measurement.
{"formula": "Ba2MgIn4Sn3", "space_group": "P-4m2", "property": "orbital make-up of the electronic states", "method": {"name": "r²SCAN, with Löwdin's projections of the states", "program": "our DFT code", "known_error": "In our tests on 61 crystals, our DFT code and VASP agreed within 0.05 eV on a centre and 1 point on a share nine times in ten, but another choice of orbitals often changes a share by 10 to 60% of itself, and typically moves a centre by 0.1 eV, or by 0.3 for an early metal's d and 0.7 for a metal's p."}, "notes": ["Our DFT code projects the states on free atoms' orbitals, made orthogonal by Löwdin's method, and our own script averages over energy, so counts and shares are approximate.", "A shell's centre is the mean energy of the middle 80% of its filled states, over all its element's atoms, and its marks are the means around their 10% and 90% points. Its count includes its share of the bonds, so a formally empty shell has one too.", "Energies are from the Fermi level, and states are counted down to −17 eV. A shell may have gaps between its marks, so its centre is a mean and needn't be a level. Weight in a distant band can pull a mark far out, and the centre too.", "Densities of states are of both spins, and are converged to about 5%, except beside narrow peaks and in dips. Those at the Fermi level are averaged over about 0.1 eV, so beside a steep edge they take in its tail.", "The rest of the states lies in shells that aren't named, such as most elements' outer s, or in no orbital, as between the atoms. Most metals' empty p shells aren't projected on, so their neighbours' counts and shares take in part of that weight.", "The empty d shell of Ba is projected on for the shares, and not for the counts.", "The d shell of Ba is wide enough to take in part of the neighbours' states, so its weight at the Fermi level can be too high.", "These states are calculated without spin–orbit coupling, which would split Ba 5p, In 5p and Sn 5p.", "The remaining notes are on the crystal's structure and ground state.", "r²SCAN puts grey tin, the reference for Sn, about 0.1 eV per atom too far below white tin, the metal (against the real difference in Mehl et al., arXiv:2010.07168). So a metal's formation energy can be about 0.1 eV too high for each Sn atom, as our fit to measured intermetallics also finds, with a wide scatter. That changes its energy above the hull only where elemental Sn is a competing phase."], "values": {"filled_shells": {"Ba 5p": {"electrons_per_atom": 6.0, "centre_eV": -14.65, "lower_mark_eV": -14.7, "upper_mark_eV": -14.6}, "In 5s": {"electrons_per_atom": 1.3, "centre_eV": -5.63, "lower_mark_eV": -9.0, "upper_mark_eV": -1.5}, "In 5p": {"electrons_per_atom": 2.4, "centre_eV": -3.0, "lower_mark_eV": -8.3, "upper_mark_eV": -0.6}, "Sn 5s": {"electrons_per_atom": 1.4, "centre_eV": -7.67, "lower_mark_eV": -9.5, "upper_mark_eV": -3.1}, "Sn 5p": {"electrons_per_atom": 3.0, "centre_eV": -3.1, "lower_mark_eV": -6.5, "upper_mark_eV": -0.9}}, "states_at_the_fermi_level_per_eV_per_atom": 0.36, "mean_states_per_eV_per_atom_in_ranges_from_the_fermi_level": {"−1.5 to 0 eV": 0.39, "−0.3 to 0 eV": 0.34, "0 to 0.3 eV": 0.38, "0 to 1.5 eV": 0.5}, "shares_at_the_fermi_level_percent": {"In 5p": 35, "Ba 5d": 18, "Sn 5p": 17, "In 5s": 13, "Sn 5s": 8, "the rest": 9}, "states_at_the_fermi_level_per_eV_per_atom_of_its_element": {"Ba 5d": 0.33, "In 5s": 0.11, "In 5p": 0.31, "Sn 5s": 0.091, "Sn 5p": 0.21}}, "structure": {"cell": {"a": 5.192, "c": 11.564}, "sites": [["Ba", "2g", 0, 0.5, 0.2469], ["Mg", "1a", 0, 0, 0], ["In", "1c", 0.5, 0.5, 0.5], ["In", "1d", 0, 0, 0.5], ["In", "2g", 0, 0.5, 0.8746], ["Sn", "1b", 0.5, 0.5, 0], ["Sn", "2g", 0, 0.5, 0.6268]], "relaxed_in": "r²SCAN", "starting_structure": "a calculated one from the Alexandria database"}, "ground_state": {"method": "r²SCAN", "program": "our DFT code", "energy_above_hull_meV_per_atom": 78, "magnetic_order": "none"}, "notes_on_the_results": {"notes": ["Within 1.5 eV of the Fermi level the density of states, per eV and atom and averaged over about 0.1 eV, is highest (0.60) at +0.40 eV. Within 1.5 eV of the Fermi level it is lowest (0.17) at −0.60 eV."]}, "run_times": {"this_property": ["Our DFT code, r²SCAN single point with density of states, 2 runs (10 atoms, 147 k-points, 1,014-point k-mesh for the density of states): 34 to 41 s each on 16 vCPUs (AMD EPYC).", "Of these, the runs added for the analysis of the shells (methods run: r²SCAN) used 11 vCPU-minutes.", "Of these, the runs added for the analysis of the Fermi level (methods run: r²SCAN) used 9.1 vCPU-minutes.", "A calculation may also rest on runs that weren't added for it."]}}